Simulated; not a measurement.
{"formula": "TlEuMo2O8", "space_group": "P4/nnc", "property": "Mössbauer parameters", "of": {"nucleus": "151Eu"}, "method": {"name": "r²SCAN", "program": "dft", "known_error": "In our tests its isomer shifts missed 26 measured ones by 1.3 mm/s on average, of a range of 14."}, "notes": ["The parameters are for atoms at rest. Velocities are for the γ ray of 21.54 keV. The coupling is eQVzz, for the ground level's tabulated quadrupole moment Q of +903 mb (Stone, IAEA, INDC(NDS)-0833, 2021).", "The isomer shift is against EuF₃, from the density at the nucleus by a straight line that is fitted to the measured shifts of 26 sites. It spreads the shifts of Eu(II) about half as widely again as they are measured. For Eu(III) it has held only in oxides and a fluoride. Beside Cl and Br, r²SCAN left that ion partly divalent, and its shift 4 mm/s too low. We haven't compared this nucleus's calculated couplings with measured ones.", "Spin–orbit coupling is left out, which can move the gradients at and beside Tl and Eu. In our tests it moved some heavy elements' by next to nothing, and Bi's in Bi₂Se₃ by over half.", "The gradients are those of the magnetic state, whose order, uneven filling of the orbitals or slight distortion can give a site a gradient or an asymmetry that the structure's symmetry forbids.", "The line was fitted to shifts from −13.6 to +0.8 mm/s, so one outside that range may be further off.", "The remaining notes are on the crystal's structure and ground state.", "r²SCAN puts Eu's filled 4f levels too high, which narrows the gap of a compound of divalent Eu or closes it, and its volume can be 5% too small. It also binds trivalent Eu too weakly, by about 0.6 eV for each Eu atom beyond its usual error, in our test against measurement.", "Beside the open 4f shell of trivalent Ce, Eu or Yb, the gap in r²SCAN usually opens at the 4f levels, and was 4 to 8 times too narrow in our tests on five oxides.", "r²SCAN can choose the wrong magnetic order, or give one to a crystal that really has none."], "caution": "The crystal's structure or ground state is in some doubt; see the notes after the results.", "values": {"sites": {"Eu": {"isomer_shift_mm_per_s": 1.0, "quadrupole_coupling_mm_per_s": null}}}, "structure": {"origin_choice": 2, "cell": {"a": 6.261, "c": 9.482}, "sites": [["Tl", "2a", 0.25, 0.25, 0.25], ["Eu", "2b", 0.25, 0.25, 0.75], ["Mo", "4d", 0.25, 0.75, 0], ["O", "16k", 0.0537, 0.637, 0.1116]], "relaxed_in": "r²SCAN", "starting_structure": "a calculated one from the Materials Project"}, "ground_state": {"method": "r²SCAN", "program": "dft", "energy_above_hull_meV_per_atom": 0, "magnetic_order": "ferromagnetic", "kind_of_order_is_decided_in_this_method": false}, "notes_on_the_results": {"notes": ["At Eu the calculation gives a quadrupole coupling eQVzz of +10.43 mm/s, from Vzz = +8.30 along c and η = 0, with Vzz in 10²¹ V/m².", "No quadrupole coupling is given as a value, since the f shell isn't half full, and this calculation can't be relied on for which of its orbitals are filled.", "No hyperfine field is given, since in our tests at Eu and Gd its contact part was 3 to 8 times the whole measured field.", "The remaining notes are on the crystal's structure and ground state.", "Its Eu has a moment of about 6 μB, which marks it as trivalent, or nearly so. The real trivalent ion has no moment in its ground state, since its orbital moment, which is left out here, cancels its spin. r²SCAN also puts its one empty majority-spin 4f level at or just above the Fermi level, which closes any real gap or makes it far too narrow.", "The magnetic order is undecided, since the lowest states are too close to rank with confidence.", "The gap depends on the order: in r²SCAN and on the same k-points, another state, with opposed spins and no net moment, has a gap that is 0.16 eV wider."]}, "run_times": {"this_property": ["r²SCAN single point with electric field gradients (24 atoms, 108 k-points, spin-polarised): 35 s on 16 vCPUs (AMD EPYC)."]}}